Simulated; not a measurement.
{"formula": "TiV5", "space_group": "P-1", "property": "electric field gradients and quadrupole couplings", "method": {"name": "r²SCAN", "program": "dft", "known_error": "In our tests on 74 crystals, none a known magnet or with a U, 83 quadrupole couplings lay typically 10% from the measured ones, but small ones can be far off, and in four salts with nearly degenerate d orbitals Fe's Mössbauer splittings were mostly 1.6 to 3 times too large."}, "notes": ["The gradients are for atoms at rest. Vzz is the tensor's principal value of largest size. A coupling is the size of eQVzz/h, for the isotope's tabulated quadrupole moment Q (Stone, IAEA, INDC(NDS)-0833, 2021). A site's number counts its element's sites in the structure's order.", "The gradients are those of the magnetic state, whose order, uneven filling of the orbitals or slight distortion can give a site a gradient or an asymmetry that the structure's symmetry forbids. Where it makes a site's atoms differ, the largest is given. An NQR line leaves out the hyperfine field of that order, which would split it."], "caution": "Some of these results are doubtful; see the notes after them.", "values": {"sites": {"Ti": {"Vzz_1e21_V_per_m2": 6.81, "asymmetry": 0.07, "isotope": "49Ti", "quadrupole_coupling_size_MHz": 40.6, "highest_NQR_line_MHz": 8.71}, "V1": {"Vzz_1e21_V_per_m2": 4.8, "asymmetry": 0.16, "Vzz_axis": "towards a neighbouring V", "isotope": "51V", "quadrupole_coupling_size_MHz": 6.03, "highest_NQR_line_MHz": 1.29}, "V2": {"Vzz_1e21_V_per_m2": 8.43, "asymmetry": 0.06, "Vzz_axis": "towards a neighbouring V", "isotope": "51V", "quadrupole_coupling_size_MHz": 10.6, "highest_NQR_line_MHz": 2.27}, "V3": {"Vzz_1e21_V_per_m2": 4.87, "asymmetry": 0.1, "Vzz_axis": "towards a neighbouring V", "isotope": "51V", "quadrupole_coupling_size_MHz": 6.12, "highest_NQR_line_MHz": 1.31}}}, "structure": {"cell": {"a": 4.079, "b": 4.774, "c": 5.087, "alpha": 67.21, "beta": 69.14, "gamma": 72.86}, "sites": [["Ti", "1a", 0, 0, 0], ["V", "1g", 0, 0.5, 0.5], ["V", "2i", 0.3393, 0.3549, 0.9998], ["V", "2i", 0.3391, 0.8348, 0.4917]], "relaxed_in": "r²SCAN", "starting_structure": "a calculated one from the Alexandria database"}, "ground_state": {"method": "r²SCAN", "program": "dft", "energy_above_hull_meV_per_atom": 38, "magnetic_order": "antiferromagnetic"}, "notes_on_the_results": {"notes": ["By Löwdin's projections, V1's d orbitals hold 4.03 electrons, and dxy + dx²−y² − (dxz + dyz)/2 − dz² is −0.23, with z along the axis of Vzz; V2's d orbitals hold 4.08 electrons, and dxy + dx²−y² − (dxz + dyz)/2 − dz² is −0.28, with z along the axis of Vzz; V3's d orbitals hold 4.02 electrons, and dxy + dx²−y² − (dxz + dyz)/2 − dz² is −0.25, with z along the axis of Vzz. These counts move charge from anions to cations, so they compare only between sites with like neighbours, and to about 0.03 electron. A positive imbalance makes Vzz more positive, but uneven p orbitals, which aren't counted, often outweigh it.", "At Ti, a coarser mesh of k-points may change the gradient by up to a quarter, or by 0.04 × 10²¹ V/m² where it is small.", "The remaining notes are on the crystal's structure and ground state.", "DFT often gives a metal weak moments that the real one lacks, so this one's may not be real."]}, "run_times": {"this_property": ["r²SCAN single point with electric field gradients, 2 runs (12 atoms, spin-polarised): 1.7 min (594 k-points) and 2.8 min (1,183 k-points) on 16 vCPUs (AMD EPYC).", "r²SCAN single point (12 atoms, 540 k-points, spin-polarised): 92 s on 16 vCPUs (AMD EPYC).", "Together these used 97 vCPU-minutes."]}}